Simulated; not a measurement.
{"title": "In(CH₃)₂* → InCH₃* + CH₃*, at two bonded surface atoms (In–H and N–In(CH₃)₂) on InN(10-10)", "sort": "decomposition of an adsorbed fragment", "process": "epitaxy on InN from the vapour, or its doping, pretreatment or contamination", "equation": "In(CH₃)₂* → InCH₃* + CH₃*", "surface": "InN(10-10): the unreconstructed m-plane. It is clean but for the reacting site. The site is two bonded surface atoms (In and N), of which the first bears H and the second In(CH₃)₂. In the equation, * marks a group on the surface.", "series": [{"series": "decomposition of an adsorbed fragment, as the crystal changes (reaction: In(CH₃)₂* → InCH₃* + CH₃*; face: (10-10); cover of the other sites: none; site: two bonded surface atoms; group's atom: the anion; other atom's group: H)", "what_changes": "the crystal", "here": "InN, at two bonded surface atoms (In–H and N–In(CH₃)₂)"}, {"series": "decomposition of an adsorbed fragment, as the reaction changes (crystal: InN; face: (10-10); cover of the other sites: none; site: two bonded surface atoms; group's atom: the anion; other atom's group: H)", "what_changes": "the reaction", "here": "In(CH₃)₂* → InCH₃* + CH₃*, at two bonded surface atoms (In–H and N–In(CH₃)₂)"}], "method": {"slab": "The slab has 6 atomic layers, and was built at the bulk's r²SCAN+rVV10 lattice constants. Its lowest two layers are held, as is the underside's ending of H. The top's reconstruction and cover were chosen, and weren't tested against others. For this record DFT relaxed all but the 48 held atoms of the slab's 122 (In₄₉C₂H₂₃N₄₈), in a periodic cell of 14.15 by 11.41 Å at 90° (1.61 nm²) that is 25 Å high.", "dft": "Plane-wave PAW DFT in our DFT code, with a cutoff of 510 eV (around which the plane waves fade out), a 2×2 mesh of k-points shifted from Γ by 0.5 and 0.5 of a step, Gaussian smearing of 0.02 eV and a dipole correction. Structures were converged on r²SCAN+rVV10's own forces, to 0.03 eV/Å unless a doubt says otherwise, by our optimiser, in which a learned potential only chooses the next point. Each energy is then a single point with a search for lower electronic states, magnetic ones included. The values in HSE06-D3(BJ), rev-vdW-DF2 and RPBE are such single points on r²SCAN+rVV10's structures, and not those methods' own minima or saddles. RPBE has no dispersion term, so can put a state that dispersion binds, as it does a large adsorbed molecule, far too high.", "search": "Paths were searched with the potential PET-MAD (PET-MAD-S 1.6, learned from r²SCAN without spin), with D3(BJ) added. From 12 choices of reacting atoms it relaxed 101 poses with the bonds half made, tried to climb from 16 of them to saddles, and drove the bonds from 10 other starts, and found 9 paths, repeats included. The choices were of these sorts: the group's CH₃ moves to a surface In atom that is three or more bonds from its site, and its In atom bonds to a surface N atom that is two bonds from its site; the group's CH₃ moves to a surface In atom that is three or more bonds from its site, and its In atom bonds to a surface In atom that is three or more bonds from its site; the group's CH₃ moves to a surface N atom that is two bonds from its site, and its In atom bonds to a surface In atom that is three or more bonds from its site; the group's CH₃ moves to a surface N atom that is two bonds from its site, and its In atom bonds to a surface N atom that is two bonds from its site. 3 of the lowest paths were then tried in DFT. The record gives one that runs downhill from the gas if there is one, and otherwise the lowest, preferring those without side reactions. Each saddle has a negative curvature in DFT, and was followed down on both sides. A lower path, or another reaction altogether, may exist.", "zero_point_terms": "They are harmonic, from the vibrations of 16 atoms at and around the reacting bonds, with all the others held. Each is for r²SCAN+rVV10's own states, and needn't suit a method whose value is between others.", "warnings": "The optimiser's points go through the program's interface for dynamics, which can warn of a trajectory's energy whenever the search jumps to an unrelated structure. A real change of electronic state at a given structure shows against its single point, and is then listed as a doubt."}, "known_errors": ["This sort of step missed our check against measurements. Against a barrier that we estimated from the measured lifetime of SiH₃ on Si(001) and an assumed prefactor, with zero-point terms added and the lowest of our mechanisms, r²SCAN+rVV10 was 0.34 eV too low (36% of its size). On the same structures the error was 0.34 eV (37%) in HSE06-D3(BJ), 0.53 eV (56%) in rev-vdW-DF2, 0.40 eV (43%) in RPBE.", "In 94 random steps of this kind, a second search with two to four times the tries found a path more than 0.1 eV lower, or one with no barrier, in 6, where barriers averaged 1.0 eV. Six slower ones hadn't ended, and neither search can find a mechanism that wasn't among its routes.", "On our structures, mostly of non-metals, VASP's single points repeated 133 of r²SCAN+rVV10's barriers to 0.008 eV on average (1% of their mean size), and 159 reaction energies to 0.012 eV (1%). A finer k-mesh moved such values by under 0.01 eV on average (under 1%), and by 0.17 eV at most.", "Energies are electronic ones, extrapolated to no smearing, with no zero-point, thermal or entropy terms and no spin–orbit coupling. They hold for this slab and coverage, and the slab's size wasn't varied for this case."], "doubts": ["Some of these results are doubtful; see the notes after them."], "reacting_bonds": {"site_and_mechanism": "the group's CH₃ moves to a surface In atom that is three or more bonds from its site, and its In atom bonds to a surface N atom that is two bonds from its site", "bonds_to_form": ["C115–In1", "In114–N5"], "bonds_to_break": ["In114–C115"]}, "outcome": "One saddle was found on the path.", "values": [{"quantity": "barrier", "definition": "The energy of the saddle less that of the surface before the step.", "eV": {"r²SCAN+rVV10": 0.18, "HSE06-D3(BJ)": 0.19, "rev-vdW-DF2": 0.23, "RPBE": 0.2}, "agreement": "The slab's 3 methods with dispersion span 0.05 eV, or 28% of r²SCAN+rVV10's value.", "zero_point_term_to_add_eV": {"r²SCAN+rVV10": -0.01}}, {"quantity": "reverse barrier", "definition": "The energy of the saddle less that of the path's end.", "eV": {"r²SCAN+rVV10": 0.34, "HSE06-D3(BJ)": 0.33, "rev-vdW-DF2": 0.43, "RPBE": 0.49}, "agreement": "The slab's 3 methods with dispersion span 0.10 eV, or 29% of r²SCAN+rVV10's value.", "zero_point_term_to_add_eV": {"r²SCAN+rVV10": -0.03}}, {"quantity": "reaction energy", "definition": "The energy of the path's end less that of the surface before the step. It's negative where the step releases energy. The product is the minimum in which this path ends, and may not be the lowest.", "eV": {"r²SCAN+rVV10": -0.16, "HSE06-D3(BJ)": -0.14, "rev-vdW-DF2": -0.21, "RPBE": -0.29}, "agreement": "The slab's 3 methods with dispersion agree on the sign, and span 0.07 eV, or 44% of r²SCAN+rVV10's value. RPBE, without dispersion, has the same sign as r²SCAN+rVV10.", "zero_point_term_to_add_eV": {"r²SCAN+rVV10": 0.03}}, {"quantity": "reaction energy to the lowest product found", "definition": "The same equation's energy, to the lowest product of a separate search over sites and conformers, which a learned potential proposed and DFT relaxed. No path to that product was calculated. This case's series take this value. Its route or site, before it relaxed: the group's CH₃ moves to a surface N atom that is two bonds from its site, and its In atom bonds to a surface In atom that is three or more bonds from its site. In it N5 is bonded to C115, In1, In25 and In26; In10 is bonded to N14, N31, N30 and In114; In114 is bonded to C119, N6 and In10; C115 is bonded to H118, H116, H117 and N5.", "eV": {"r²SCAN+rVV10": -0.85, "HSE06-D3(BJ)": -0.99, "rev-vdW-DF2": -1.01, "RPBE": -0.95}, "agreement": "The slab's 3 methods with dispersion agree on the sign, and span 0.16 eV, or 19% of r²SCAN+rVV10's value. RPBE, without dispersion, has the same sign as r²SCAN+rVV10."}], "rate_constants": {"about": "log₁₀ of rates in s⁻¹ over one saddle at one site, by harmonic transition-state theory. Each takes its method's energies, and r²SCAN+rVV10's quantum vibrations of the atoms that the zero-point terms cover, with those under 50 cm⁻¹ raised to that. The spread is that of the methods with dispersion. It isn't the whole error, since tunnelling, other paths, anharmonic motion and the other atoms' entropy are left out. None is given where a barrier is too low for the theory, or from a molecule that the method binds by under 3kT. They haven't been checked against measurements, and aren't rates of growth or etching.", "tables": [{"of": "From the surface before the step over the saddle.", "rates": [{"celsius": 400, "log10_per_second": {"r²SCAN+rVV10": 10.9, "HSE06-D3(BJ)": 10.8, "rev-vdW-DF2": 10.5, "RPBE": 10.7}, "spread_in_decades": 0.4}, {"celsius": 550, "log10_per_second": {"r²SCAN+rVV10": 11.1, "HSE06-D3(BJ)": 11.1, "rev-vdW-DF2": 10.8, "RPBE": 11.0}, "spread_in_decades": 0.3}, {"celsius": 700, "log10_per_second": {"r²SCAN+rVV10": 11.3, "HSE06-D3(BJ)": 11.2, "rev-vdW-DF2": 11.1, "RPBE": 11.2}, "spread_in_decades": 0.2}]}, {"of": "Backwards from the path's end over the saddle.", "rates": [{"celsius": 400, "log10_per_second": {"r²SCAN+rVV10": 9.8, "HSE06-D3(BJ)": 9.9, "rev-vdW-DF2": 9.1, "RPBE": 8.7}, "spread_in_decades": 0.8}, {"celsius": 550, "log10_per_second": {"r²SCAN+rVV10": 10.2, "HSE06-D3(BJ)": 10.3, "rev-vdW-DF2": 9.7, "RPBE": 9.3}, "spread_in_decades": 0.6}, {"celsius": 700, "log10_per_second": {"r²SCAN+rVV10": 10.5, "HSE06-D3(BJ)": 10.6, "rev-vdW-DF2": 10.1, "RPBE": 9.8}, "spread_in_decades": 0.5}]}]}, "notes": ["The search met a form of the surface 0.14 eV below the one that it began from, and energies count from the lower. A state that doesn't share that form may be too high by about as much."], "states": {"about": "All of these are r²SCAN+rVV10's, unless a key names another method. An atom's number is its place in the cell, and a bonded neighbour is any atom within about 1.3 times the sum of the covalent radii, which at a saddle can be a mere contact. Energies count from the surface before the step, with any arriving gas far away. An imaginary wavenumber is from DFT's curvature along a direction that the optimiser's model gave, so its size is a lower limit. A slab's gap and edges are those of the whole thin slab at its k-points, surface states and underside included, so they aren't the material's own. Those points omit Γ, so they can overstate even the slab's gap, and serve only to compare states. The dipole is the whole cell's, and is positive where its positive end is on top.", "in_order": [{"state": "the surface before the step", "is": "a minimum", "energy_eV": 0.0, "lengths_Å": {"C115–In1": 3.29, "In114–N5": 2.35, "In114–C115": 2.18}, "bonded_neighbours_Å": {"In1": "N5 2.09, N22 2.10, N21 2.11", "N5": "In1 2.09, In25 2.17, In26 2.18, In114 2.35", "In114": "C119 2.17, C115 2.18, N6 2.30, N5 2.35", "C115": "H116 1.09, H117 1.09, H118 1.10, In114 2.18"}, "bader_charges_e": {"In1": 1.46, "N5": -1.52, "In114": 1.36, "C115": -0.38}, "gap_eV": {"r²SCAN+rVV10": 1.18, "HSE06-D3(BJ)": 1.81}, "band_edges_from_the_vacuum_eV": {"r²SCAN+rVV10": {"highest_filled": -5.31, "lowest_empty": -4.13}, "HSE06-D3(BJ)": {"highest_filled": -5.7, "lowest_empty": -3.88}}, "dipole_e_Å": 0.56}, {"state": "the path's start", "is": "a minimum", "energy_eV": 0.0, "lengths_Å": {"C115–In1": 3.28, "In114–N5": 2.34, "In114–C115": 2.18}}, {"state": "the saddle", "is": "a saddle", "energy_eV": 0.18, "lengths_Å": {"C115–In1": 2.48, "In114–N5": 2.23, "In114–C115": 2.39}, "angles_deg": {"In114–C115–In1": 78, "C115–In114–N5": 91}, "imaginary_wavenumber_per_cm": 109, "bonded_neighbours_Å": {"In1": "N22 2.12, N5 2.14, N21 2.14, C115 2.48", "N5": "In1 2.14, In25 2.14, In26 2.15, In114 2.23", "In114": "C119 2.15, C115 2.39, N5 2.23, N6 2.28", "C115": "H118 1.09, H117 1.10, H116 1.10, In114 2.39, In1 2.48"}, "bader_charges_e": {"In1": 1.52, "N5": -1.57, "In114": 1.4, "C115": -0.53}, "gap_eV": {"r²SCAN+rVV10": 1.22, "HSE06-D3(BJ)": 1.85}, "dipole_e_Å": 0.68}, {"state": "the path's end", "is": "a minimum", "energy_eV": -0.16, "lengths_Å": {"C115–In1": 2.18, "In114–N5": 2.17, "In114–C115": 3.49}, "bonded_neighbours_Å": {"In1": "N22 2.17, N21 2.18, N5 2.24, C115 2.18", "N5": "In26 2.16, In114 2.17, In25 2.19, In1 2.24", "In114": "C119 2.14, N5 2.17, N6 2.18", "C115": "H116 1.09, H118 1.09, H117 1.09, In1 2.18"}, "bader_charges_e": {"In1": 1.44, "N5": -1.55, "In114": 1.36, "C115": -0.39}, "gap_eV": {"r²SCAN+rVV10": 1.22, "HSE06-D3(BJ)": 1.84}, "dipole_e_Å": 0.72}]}, "structures": {"about": "Positions in Å of the reacting groups and the atoms that hold them, with the vacuum along +z. The slab is periodic in its plane, so two bonded atoms may be printed a cell apart. The minima and saddles are r²SCAN+rVV10's.", "the path's start": "In1 1.82 2.98 14.55; N5 1.91 5.05 14.85; N6 5.12 4.97 14.90; N21 0.03 2.15 13.81; N22 3.60 2.15 13.79; In25 0.04 5.68 13.94; In26 3.57 5.67 13.60; In114 3.52 5.23 16.54; C115 2.97 3.40 17.59; H116 2.95 2.51 16.96; H117 3.66 3.17 18.41; H118 1.97 3.56 18.01; C119 3.65 7.23 17.40", "the saddle": "In1 1.87 2.94 14.71; N5 1.89 5.08 14.76; N6 5.06 4.94 14.90; N21 0.07 2.16 13.85; N22 3.60 2.15 13.76; In25 0.02 5.68 13.91; In26 3.56 5.69 13.55; In114 3.37 4.98 16.43; C115 2.54 2.84 17.10; H116 2.42 1.80 16.78; H117 3.40 2.75 17.76; H118 1.66 3.10 17.70; C119 3.51 6.37 18.07", "the path's end": "In1 1.80 2.79 14.93; N5 1.98 5.02 14.86; N6 5.09 5.02 14.86; N21 0.05 2.17 13.80; N22 3.54 2.18 13.78; In25 0.08 5.63 13.97; In26 3.54 5.65 13.50; In114 3.53 5.23 16.36; C115 1.78 2.29 17.05; H116 1.62 1.22 17.14; H117 2.73 2.52 17.54; H118 0.98 2.83 17.56; C119 3.57 5.60 18.46"}, "notes_on_the_results": {"doubts": ["As relaxed, the surface differs from the surface as it was built and described: it has gained 1 N–In bond."]}, "run_times": ["relaxations with the learned potential PET-MAD and D3(BJ) (122 atoms): 35 s on 8 vCPUs (Intel Xeon).", "search for the step's paths with the learned potential PET-MAD and D3(BJ) (122 atoms): 3,263 s on 16 vCPUs (AMD EPYC).", "r²SCAN+rVV10 relaxation in our DFT code, with the learned potential PET-MAD choosing the steps, 6 runs (122 atoms): 57 to 832 s each on 16 vCPUs (AMD EPYC, Intel Xeon).", "r²SCAN+rVV10 single point in our DFT code, with a search for lower electronic states, 9 runs (122 atoms): 134 to 1,365 s each on 16 vCPUs (AMD EPYC, Intel Xeon, Intel Xeon 6975P-C).", "r²SCAN+rVV10 search for saddles and their ends in our DFT code, with the learned potential PET-MAD choosing the steps (122 atoms): 3,059 s on 16 vCPUs (Intel Xeon).", "rev-vdW-DF2 single point in our DFT code, with a search for lower electronic states, 2 runs (122 atoms): 135 to 235 s each on 16 vCPUs (AMD EPYC, Intel Xeon 6975P-C).", "RPBE single point in our DFT code, with a search for lower electronic states, 2 runs (122 atoms): 130 to 367 s each on 16 vCPUs (AMD EPYC, Intel Xeon).", "HSE06-D3(BJ) single point in our DFT code, with a search for lower electronic states (122 atoms): 876 s on 16 vCPUs (AMD EPYC).", "rev-vdW-DF2 single points on 2 structures in our DFT code, with a search for lower electronic states (122 atoms): 266 s on 16 vCPUs (AMD EPYC).", "RPBE single points on 2 structures in our DFT code, with a search for lower electronic states (122 atoms): 175 s on 16 vCPUs (AMD EPYC).", "HSE06-D3(BJ) single points on 2 structures in our DFT code, with a search for lower electronic states (122 atoms): 1,688 s on 16 vCPUs (AMD EPYC).", "r²SCAN+rVV10 force constants by finite differences in our DFT code, 3 runs (122 atoms): 1,548 to 3,082 s each on 16 vCPUs (AMD EPYC, Intel Xeon).", "search for the lowest product with the learned potential PET-MAD and D3(BJ) (122 atoms): 636 s on 16 vCPUs (AMD EPYC).", "HSE06-D3(BJ) single point in our DFT code, with a search for lower electronic states (122 atoms): 28 s on one H100."]}